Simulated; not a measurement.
{"formula": "C5H5CoN5O3", "space_group": "P-1", "property": "surface energy and band edges", "of": {"face": "(0 1 0)", "termination": "N, with H at 0.40 Å beneath it as cut"}, "method": {"name": "r²SCAN+rVV10 on a slab, with HSE06 for the band edges that are marked so", "program": "dft", "known_error": "Magnets with a gap are untested, and on ten faces of other crystals ionisation energies were on average 0.8 eV too low in r²SCAN and 0.4 eV off in HSE06, and up to 1.7 and 1.1 too low."}, "notes": ["The slab was started in the crystal's magnetic order, and no other was tried at the face.", "Layers, chains or molecules can stay where the learned potential left them, with forces under the limit, so the outer atoms' moves are unsure.", "The moments are sizes, for each element's outermost atoms, however deep those lie. Each is within a sphere whose radius is about 0.4 of its atom's shortest bond, so a change in that bond at the face changes the value by that alone.", "The cut breaks only hydrogen bonds, 3.6 H···O (1.68 Å) per nm², for the two new faces together.", "The slab's atoms weren't shaken in DFT, so any distortion that orders the orbitals at the face may have been missed. In our tests with a U on six faces whose ions have a choice of orbitals, shaking lowered two surface energies, by 12 and 23%.", "The slab is bare and stoichiometric. A learned potential (PET-OMat) chose its cut and starting positions, from which r²SCAN+rVV10 relaxed it, with its middle held. A reconstruction may have been missed.", "The remaining notes are on the crystal's structure and ground state.", "r²SCAN makes azides too stable beside N₂. So an azide can seem stable though the real one would release energy by giving off N₂.", "Without a U, the gap in r²SCAN+rVV10 of a compound with moments on an open d shell can be several times too narrow.", "r²SCAN+rVV10 can choose the wrong magnetic order, or give one to a crystal that really has none."], "values": {"surface_energy_J_per_m2": 0.25, "ionisation_energy_eV": 5.94, "electron_affinity_eV": 4.61, "ionisation_energy_hse06_eV": 6.94, "electron_affinity_hse06_eV": 4.25, "gap_at_face_eV": 1.33, "tensile_surface_stress_averaged_over_directions_N_per_m": 0.2, "outer_atoms_move_out_from_slab_middle_A": {"N": 0.09}, "moment_within_spheres_of_topmost_atoms_μB": {"Co": 2.54}, "their_moment_within_spheres_in_the_crystal_μB": {"Co": 2.55}}, "structure": {"cell": {"a": 6.96, "b": 6.993, "c": 7.957, "alpha": 105.83, "beta": 95.57, "gamma": 101.64}, "sites": [["Co", "2i", 0.0613, 0.0427, 0.2179], ["C", "2i", 0.2697, 0.7711, 0.3375], ["C", "2i", 0.3022, 0.8096, 0.7923], ["C", "2i", 0.3792, 0.1054, 0.7169], ["C", "2i", 0.4247, 0.9108, 0.279], ["C", "2i", 0.4985, 0.797, 0.8017], ["O", "2i", 0.097, 0.8083, 0.3266], ["O", "2i", 0.1374, 0.292, 0.4456], ["O", "2i", 0.3196, 0.6396, 0.3979], ["N", "2i", 0.0551, 0.1992, 0.03], ["N", "2i", 0.1577, 0.3503, 0.0129], ["N", "2i", 0.2425, 0.9667, 0.7564], ["N", "2i", 0.2539, 0.4926, 0.9902], ["N", "2i", 0.3639, 0.0603, 0.23], ["H", "2i", 0.0489, 0.2922, 0.5344], ["H", "2i", 0.1934, 0.4313, 0.44], ["H", "2i", 0.1919, 0.6939, 0.8193], ["H", "2i", 0.333, 0.2285, 0.6787], ["H", "2i", 0.4575, 0.3303, 0.1662]], "relaxed_in": "r²SCAN+rVV10", "starting_structure": "a measured one from the Crystallography Open Database", "slab": {"atoms": 228, "thickness_A": 19.6, "surface_cell": {"a": 10.05, "b": 11.07, "gamma": 97.7}}}, "ground_state": {"method": "r²SCAN+rVV10", "program": "dft", "energy_above_hull_meV_per_atom": 248, "magnetic_order": "antiferromagnetic"}, "run_times": {"this_property": ["The learned potential PET-OMat, first guess at the structure, which DFT may not use (76 atoms): 22 s on 4 vCPUs (AMD EPYC).", "The learned potential PET-OMat, screening and relaxations of candidate slabs, 6 runs: from 10 s (at most 96 atoms) to 16 min (at most 200 atoms, 6 faces) on 16 vCPUs, summing to 32 min.", "r²SCAN+rVV10 relaxation in a fixed cell, 6 runs (spin-polarised, cell with vacuum): from 2.8 min (152 atoms, 6 k-points, 7 steps) to 11 min (228 atoms, 6 k-points, 13 steps) on 16 vCPUs (AMD EPYC), summing to 33 min.", "r²SCAN+rVV10 single point, 12 runs (spin-polarised): from 21 s (76 atoms, 24 k-points) to 4.2 min (228 atoms, 6 k-points, cell with vacuum) on 16 vCPUs, summing to 22 min.", "r²SCAN+rVV10 single point with band energies, 4 runs (spin-polarised): from 15 s (76 atoms, 12 k-points, bands at 1 k-point) to 17 min (228 atoms, 6 k-points, bands at 17 k-points, cell with vacuum) on 16 vCPUs, summing to 27 min.", "HSE06 single point with band energies (76 atoms, 12 k-points, bands at 2 k-points, spin-polarised): 79 s on 32 vCPUs (AMD EPYC).", "HSE06 single point, 3 runs (152 atoms, spin-polarised, cell with vacuum): from 4.8 min to 12 min (both of those: 2 k-points) on 16 vCPUs (AMD EPYC), summing to 28 min.", "Together these used 39 vCPU-hours.", "These runs were for 3 cuts of its faces together."]}}